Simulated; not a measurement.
{"formula": "Rb2MgU2S6", "space_group": "C2/m", "property": "band gap", "method": {"name": "HSE06, without phonons or spin–orbit coupling", "program": "dft", "known_error": "We have no test on such magnets, and in our tests on four magnetic dioxides of actinides HSE06 missed the measured gap by 0.3 eV on average."}, "notes": ["HSE06 with spin–orbit coupling isn't set up here for magnets.", "Spin–orbit coupling, which is left out, splits a partly filled f shell, and may change this gap markedly.", "The remaining notes are on the crystal's structure and ground state.", "A partly filled 5f shell has several states in r²SCAN, and a calculation can end in one that is up to 0.1 eV per atom above the lowest, with another gap and another ranking of the magnetic orders.", "The ground state's moments on uranium are the spins alone, without the orbital moments that spin–orbit coupling brings. The real moments on uranium, and their order, may be quite different, or they may vanish.", "r²SCAN puts the filled 5f levels of uranium too high and the empty ones too low, which can close a gap, and then makes its magnetic order unreliable.", "r²SCAN+rVV10 can give a metal moments that are too large, or that the real one lacks, and can choose the wrong order."], "caution": "The crystal's structure or ground state is in some doubt; see the notes after the results.", "structure": {"cell": {"a": 6.844, "b": 11.862, "c": 8.067, "beta": 106.15}, "sites": [["Rb", "4g", 0, 0.1636, 0], ["Mg", "2c", 0, 0, 0.5], ["U", "4h", 0, 0.3342, 0.5], ["S", "4i", 0.2669, 0, 0.3168], ["S", "8j", 0.2275, 0.1677, 0.6876]], "relaxed_in": "r²SCAN+rVV10", "starting_structure": "a calculated one from the Alexandria database"}, "values": {"band_gap_eV": 2.31, "gap_type": "direct", "valence_top_at": "Γ", "conduction_bottom_at": "Γ", "least_direct_gap_eV": 2.31, "band_gap_with_spin_orbit_eV": null}, "ground_state": {"method": "r²SCAN+rVV10", "program": "dft", "energy_above_hull_meV_per_atom": 26, "band_gap_eV": 0.0, "band_gap_with_spin_orbit_eV": 0.0, "magnetic_order": "ferromagnetic", "kind_of_order_is_decided_in_this_method": false}, "notes_on_the_results": {"notes": ["Both edges belong to the majority spin.", "The structure was relaxed as a metal's, since r²SCAN+rVV10 leaves it no gap.", "The remaining notes are on the crystal's structure and ground state.", "The magnetic order is undecided, since the lowest states are too close to rank with confidence.", "The ground state's bands, in r²SCAN+rVV10, touch or overlap only slightly, and that functional can close a real gap."]}, "run_times": {"this_property": ["HSE06 single point with band energies, with its SCF unconverged, 2 runs (11 atoms, 48 k-points, bands at 9 k-points, spin-polarised): 61 to 89 s each on 16 vCPUs.", "PBEsol+U single point, 3 runs (11 atoms, 12 k-points, spin-polarised): 17 s to 2.0 min each on 4 vCPUs (Intel Xeon), summing to 3.0 min.", "PBEsol+U search for the lowest filling of the orbitals (11 atoms, 12 k-points, spin-polarised, light settings): 3.7 min on 4 vCPUs (Intel Xeon).", "HSE06 single point with band energies (11 atoms, 48 k-points, bands at 9 k-points, spin-polarised): 8.5 min on 32 vCPUs (Intel Xeon).", "Together these used 5.7 vCPU-hours."]}}